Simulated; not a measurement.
{"formula": "In2Sn", "space_group": "R-3m", "property": "relaxed structure and formation energy", "method": {"name": "r²SCAN", "program": "dft", "known_error": "On alloys and other crystals with few anions or none in our tests, it missed measured formation enthalpies by 0.05 eV per atom and volumes by 1.5% on average. Its competing phases and elements may have used any of our builds. Put on one zero, their energies agreed within 0.13 meV per atom in nine of ten, but about one magnetic run in fifty ended in another state."}, "notes": ["The values with spin–orbit coupling rest on a further run, with no atom moved. All the others leave it out.", "The hull is built from a list of measured and predicted phases of these elements, in the same method. Most of those were relaxed by a learned potential and then loosely by DFT, which in a few left the potential's cell as it was.", "The states at the Fermi level are averaged over about 0.1 eV.", "The formation energy is relative to tetragonal In and grey Sn.", "r²SCAN puts grey tin, the reference for Sn, about 0.1 eV per atom too far below white tin, the metal (against the real difference in Mehl et al., arXiv:2010.07168). So a metal's formation energy can be about 0.1 eV too high for each Sn atom, as our fit to measured intermetallics also finds, with a wide scatter. That changes its energy above the hull only where elemental Sn is a competing phase."], "structure": {"cell": {"a": 5.542, "c": 9.165}, "sites": [["In", "6c", 0, 0, 0.3271], ["Sn", "3a", 0, 0, 0]], "relaxed_in": "r²SCAN", "before_relaxation": {"source": "a calculated one from the Alexandria database", "space_group": "C2/m", "cell": {"a": 5.612, "b": 5.652, "c": 5.772, "beta": 116.55}, "sites": [["In", "4i", 0.334, 0, 0.6672], ["Sn", "2a", 0, 0, 0]]}}, "values": {"formation_energy_eV_per_atom": 0.03, "energy_above_hull_meV_per_atom": 43, "cohesive_energy_eV_per_atom": 2.66, "band_gap_eV": 0.0, "states_at_fermi_level_per_eV_per_atom": 0.39, "unenhanced_sommerfeld_coefficient_mJ_per_K2_per_mol_of_atoms": 0.92, "density_g_per_cm3": 7.12, "volume_Å3_per_atom": 27.09, "magnetic_order": "none", "formation_energy_with_spin_orbit_eV_per_atom": 0.029, "band_gap_with_spin_orbit_eV": 0.0, "states_at_fermi_level_with_spin_orbit_per_eV_per_atom": 0.39, "dimensions_of_bonding": 3, "is_polar": false, "nearest_neighbours_Å": {"In–Sn": 3.0}, "neighbours": {"In": "4 Sn (1 at 3.00 and 3 at 3.20 Å) and 4 In (1 at 3.17 and 3 at 3.20 Å)", "Sn": "8 In (2 at 3.00 and 6 at 3.20 Å) [hexagonal bipyramid]"}, "lowest_mixture_of_other_formulas": [{"formula": "In", "space_group": "Cmce", "share_of_atoms": 0.667, "formation_energy_eV_per_atom": -0.019, "lies_below_the_elements_reference": true, "structure_is_by_analogy": true}, {"formula": "Sn", "share_of_atoms": 0.333}], "energy_above_that_mixture_meV_per_atom": 43}, "notes_on_the_results": {"notes": ["DFT reaches this structure both by itself and after a learned potential has taken the relaxation's first steps. No distortion of lower symmetry was looked for, except any that an order of spins or orbitals brings, so the crystal may be unstable against one.", "The crystal's relaxation began in space group C2/m with 3 atoms in the primitive cell, and ended within 0.03 Å of the higher symmetry of space group R-3m.", "Another structure of this formula, one from Alexandria in space group Cmmm, lies 32 meV per atom above the crystal.", "No lower state came from starting with parallel or opposed spins."]}, "run_times": {"relaxation_and_ground_state": ["The learned potential PET-MAD, first guess at the structure, which DFT may not use (3 atoms): 17 s on 4 vCPUs (Intel Xeon).", "r²SCAN single point, 9 runs: from 9 s (3 atoms, 384 k-points, light settings) to 22 s (6 atoms, 200 k-points, spin-polarised, light settings) on 4 vCPUs, summing to 2.2 min.", "r²SCAN single point, 2 runs (6 atoms, 192 k-points, spin-polarised, light settings): 11 to 14 s each on 16 vCPUs (Intel Xeon).", "r²SCAN relaxation, 5 runs (3 atoms): from 8 s (180 k-points, 4 steps) to 68 s (567 k-points, 22 steps) on 4 vCPUs, summing to 2.5 min.", "r²SCAN relaxation (3 atoms, 2,816 k-points, 6 steps): 21 s on 16 vCPUs (Intel Xeon).", "r²SCAN single point with band energies (3 atoms, 540 k-points, bands at 718 k-points): 35 s on 4 vCPUs (Intel Xeon).", "r²SCAN single point with density of states (3 atoms, 1,960 k-points): 21 s on 16 vCPUs (Intel Xeon).", "r²SCAN+SOC single point with density of states (3 atoms, 1,960 k-points): 58 s on 16 vCPUs (Intel Xeon).", "Together these used 56 vCPU-minutes."]}}